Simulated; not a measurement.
{"series": "On chlorinated monoclinic HfO₂(-111), with 9.2 Cl per nm², one Hf atom takes one hfac after another", "what_changes": "their number", "about": "These values are gathered from the members' own records, and the series may have further members that aren't given here. A pair of members is compared in the methods that have both. The methods disagree on it if two put it in opposite orders, each by more than any stated margin, and it's otherwise too close to tell if one is within that margin. Signs are counted likewise. A percentage is null where the mean size is within the margin. Agreement between methods doesn't show that they're right.", "quantities": [{"quantity": "the energy to take up the last ligand from its acid, in eV", "methods_and_checks": ["A model of a step in thermal atomic layer etching. Materials and reagents are varied systematically, so this pair needn't be a known or workable etch. Each value is the energy of its equation's right side less the left, so a large positive one is a very unfavourable step. What isn't in square brackets is a gas. Each gas is the one written molecule, though some would condense or form dimers, as those of Al and Ga do strongly. Plane-wave PAW DFT, with no zero-point terms. Learned potentials proposed the structures, r²SCAN+rVV10 converged them, and any other method is a single point on those. RPBE has no dispersion term, so can put a state that dispersion binds, as it does a large adsorbed molecule, far too high. This sort missed our check against the temperatures at which chlorosilanes and TiCl₄ begin to etch fluoride powders, which tests only an order. Over 17 cases, the energy of an atom's whole removal from one flat face in r²SCAN+rVV10 put 28 of 38 like pairs (74%) in the measured order, where the mark was 75% and chance gives 50%. Those cases rest on seven slabs, and no other ligand or sort of surface was tested. With two or more ligands on the atom, one search alone can miss a far lower form. "], "members": [{"member": "1", "note": "[surface] + Hhfac → [Hf with 1 hfac] + HCl. It starts from a rebuilt surface, 0.76 eV below the prepared one in r²SCAN+rVV10, in which the Hf atom has already come out onto the surface, 3.2 Å from its site, and has 5 Cl and 1 O as neighbours. Some O and Cl have also changed sites. hfac is hexafluoroacetylacetonate. Its own record lists a doubt.", "r²SCAN+rVV10": -0.31, "HSE06-D3(BJ)": -0.16, "rev-vdW-DF2": -0.18, "RPBE": 0.41, "ωB97M-V": -0.42}, {"member": "2", "note": "[Hf with 1 hfac] + Hhfac → [Hf with 2 hfac] + HCl. It starts from a rebuilt surface, 0.76 eV below the prepared one in r²SCAN+rVV10, in which the Hf atom has already come out onto the surface, 3.2 Å from its site, and has 5 Cl and 1 O as neighbours. Some O and Cl have also changed sites. hfac is hexafluoroacetylacetonate. Its own record lists a doubt.", "r²SCAN+rVV10": -0.29, "HSE06-D3(BJ)": -0.1, "rev-vdW-DF2": -0.15, "RPBE": 0.76, "ωB97M-V": -0.36}, {"member": "3", "note": "[Hf with 2 hfac] + Hhfac → [Hf with 3 hfac] + HCl. It starts from a rebuilt surface, 0.76 eV below the prepared one in r²SCAN+rVV10, in which the Hf atom has already come out onto the surface, 3.2 Å from its site, and has 5 Cl and 1 O as neighbours. Some O and Cl have also changed sites. With 3 hfac, the Hf atom has moved 2.6 Å from its place in the rebuilt surface, and is already partly removed. hfac is hexafluoroacetylacetonate. By a learned potential, the surface with 3 hfac on its Hf atom and 3 Cl fewer is metastable by about 0.2 eV. Its own record lists a doubt.", "r²SCAN+rVV10": -0.27, "HSE06-D3(BJ)": -0.01, "rev-vdW-DF2": -0.21, "RPBE": 0.05}, {"member": "4", "note": "[Hf with 3 hfac] + Hhfac → [Hf with 4 hfac] + HCl. It starts from a rebuilt surface, 0.76 eV below the prepared one in r²SCAN+rVV10, in which the Hf atom has already come out onto the surface, 3.2 Å from its site, and has 5 Cl and 1 O as neighbours. Some O and Cl have also changed sites. With 3 hfac, the Hf atom has moved 2.6 Å from its place in the rebuilt surface, and is already partly removed. With 4 hfac, the Hf atom has moved 4.2 Å from its place in the rebuilt surface, and is already partly removed. hfac is hexafluoroacetylacetonate. By a learned potential, the surface with 3 hfac on its Hf atom and 3 Cl fewer is metastable by about 0.2 eV. Its own record lists a doubt.", "r²SCAN+rVV10": -0.19, "HSE06-D3(BJ)": 0.23, "rev-vdW-DF2": -0.04, "RPBE": 0.62}]}, {"quantity": "the energy for the atom to leave with its ligands, in eV", "methods_and_checks": ["A model of a step in thermal atomic layer etching. Materials and reagents are varied systematically, so this pair needn't be a known or workable etch. Each value is the energy of its equation's right side less the left, so a large positive one is a very unfavourable step. What isn't in square brackets is a gas. Each gas is the one written molecule, though some would condense or form dimers, as those of Al and Ga do strongly. Plane-wave PAW DFT, with no zero-point terms. Learned potentials proposed the structures, r²SCAN+rVV10 converged them, and any other method is a single point on those. RPBE has no dispersion term, so can put a state that dispersion binds, as it does a large adsorbed molecule, far too high. This sort missed our check against the temperatures at which chlorosilanes and TiCl₄ begin to etch fluoride powders, which tests only an order. Over 17 cases, the energy of an atom's whole removal from one flat face in r²SCAN+rVV10 put 28 of 38 like pairs (74%) in the measured order, where the mark was 75% and chance gives 50%. Those cases rest on seven slabs, and no other ligand or sort of surface was tested. With two or more ligands on the atom, one search alone can miss a far lower form. "], "members": [{"member": "1", "note": "[Hf with 1 hfac] → [vacancy] + HfCl₃(hfac). It starts from a rebuilt surface, 0.76 eV below the prepared one in r²SCAN+rVV10, in which the Hf atom has already come out onto the surface, 3.2 Å from its site, and has 5 Cl and 1 O as neighbours. Some O and Cl have also changed sites. Around the vacancy, 1 of the surface's own O has changed site. That state's energy includes this, on which the methods can differ much. Its own record lists a doubt.", "r²SCAN+rVV10": 2.36, "HSE06-D3(BJ)": 2.53, "rev-vdW-DF2": 1.89, "ωB97M-V": 2.65}, {"member": "2", "note": "[Hf with 2 hfac] → [vacancy] + HfCl₂(hfac)₂. It starts from a rebuilt surface, 0.76 eV below the prepared one in r²SCAN+rVV10, in which the Hf atom has already come out onto the surface, 3.2 Å from its site, and has 5 Cl and 1 O as neighbours. Some O and Cl have also changed sites. Around the vacancy, 1 of the surface's own O has changed site. That state's energy includes this, on which the methods can differ much. Its own record lists a doubt.", "r²SCAN+rVV10": 2.02, "HSE06-D3(BJ)": 2.13, "rev-vdW-DF2": 1.5, "RPBE": -1.17, "ωB97M-V": 2.33}, {"member": "3", "note": "[Hf with 3 hfac] → [vacancy] + HfCl(hfac)₃. It starts from a rebuilt surface, 0.76 eV below the prepared one in r²SCAN+rVV10, in which the Hf atom has already come out onto the surface, 3.2 Å from its site, and has 5 Cl and 1 O as neighbours. Some O and Cl have also changed sites. With 3 hfac, the Hf atom has moved 2.6 Å from its place in the rebuilt surface, and is already partly removed. Around the vacancy, 1 of the surface's own O has changed site. That state's energy includes this, on which the methods can differ much. By a learned potential, the surface with 3 hfac on its Hf atom and 3 Cl fewer is metastable by about 0.2 eV. Its own record lists a doubt.", "r²SCAN+rVV10": 2.09, "HSE06-D3(BJ)": 2.03, "rev-vdW-DF2": 1.58, "RPBE": -1.0, "ωB97M-V": 2.26}, {"member": "4", "note": "[Hf with 4 hfac] → [vacancy] + Hf(hfac)₄. It starts from a rebuilt surface, 0.76 eV below the prepared one in r²SCAN+rVV10, in which the Hf atom has already come out onto the surface, 3.2 Å from its site, and has 5 Cl and 1 O as neighbours. Some O and Cl have also changed sites. With 4 hfac, the Hf atom has moved 4.2 Å from its place in the rebuilt surface, and is already partly removed. Around the vacancy, 1 of the surface's own O has changed site. That state's energy includes this, on which the methods can differ much. Its own record lists a doubt.", "r²SCAN+rVV10": 1.85, "HSE06-D3(BJ)": 1.54, "rev-vdW-DF2": 1.29, "RPBE": -1.41, "ωB97M-V": 2.0}]}, {"quantity": "the energy of the whole removal from this site, in eV", "methods_and_checks": ["A model of a step in thermal atomic layer etching. Materials and reagents are varied systematically, so this pair needn't be a known or workable etch. Each value is the energy of its equation's right side less the left, so a large positive one is a very unfavourable step. What isn't in square brackets is a gas. Each gas is the one written molecule, though some would condense or form dimers, as those of Al and Ga do strongly. Plane-wave PAW DFT, with no zero-point terms. Learned potentials proposed the structures, r²SCAN+rVV10 converged them, and any other method is a single point on those. RPBE has no dispersion term, so can put a state that dispersion binds, as it does a large adsorbed molecule, far too high. This sort missed our check against the temperatures at which chlorosilanes and TiCl₄ begin to etch fluoride powders, which tests only an order. Over 17 cases, the energy of an atom's whole removal from one flat face in r²SCAN+rVV10 put 28 of 38 like pairs (74%) in the measured order, where the mark was 75% and chance gives 50%. Those cases rest on seven slabs, and no other ligand or sort of surface was tested. With two or more ligands on the atom, one search alone can miss a far lower form. "], "members": [{"member": "1", "note": "[surface] + Hhfac → [vacancy] + HfCl₃(hfac) + HCl. It starts from a rebuilt surface, 0.76 eV below the prepared one in r²SCAN+rVV10, in which the Hf atom has already come out onto the surface, 3.2 Å from its site, and has 5 Cl and 1 O as neighbours. Some O and Cl have also changed sites. Around the vacancy, 1 of the surface's own O has changed site. That state's energy includes this, on which the methods can differ much. Its own record lists a doubt.", "r²SCAN+rVV10": 2.05, "HSE06-D3(BJ)": 2.37, "rev-vdW-DF2": 1.7, "ωB97M-V": 2.23}, {"member": "2", "note": "[surface] + 2 Hhfac → [vacancy] + HfCl₂(hfac)₂ + 2 HCl. It starts from a rebuilt surface, 0.76 eV below the prepared one in r²SCAN+rVV10, in which the Hf atom has already come out onto the surface, 3.2 Å from its site, and has 5 Cl and 1 O as neighbours. Some O and Cl have also changed sites. Around the vacancy, 1 of the surface's own O has changed site. That state's energy includes this, on which the methods can differ much. Its own record lists a doubt.", "r²SCAN+rVV10": 1.42, "HSE06-D3(BJ)": 1.87, "rev-vdW-DF2": 1.17, "RPBE": 0.0, "ωB97M-V": 1.55}, {"member": "3", "note": "[surface] + 3 Hhfac → [vacancy] + HfCl(hfac)₃ + 3 HCl. It starts from a rebuilt surface, 0.76 eV below the prepared one in r²SCAN+rVV10, in which the Hf atom has already come out onto the surface, 3.2 Å from its site, and has 5 Cl and 1 O as neighbours. Some O and Cl have also changed sites. Around the vacancy, 1 of the surface's own O has changed site. That state's energy includes this, on which the methods can differ much. Its own record lists a doubt.", "r²SCAN+rVV10": 1.21, "HSE06-D3(BJ)": 1.76, "rev-vdW-DF2": 1.04, "ωB97M-V": 1.27}, {"member": "4", "note": "[surface] + 4 Hhfac → [vacancy] + Hf(hfac)₄ + 4 HCl. It starts from a rebuilt surface, 0.76 eV below the prepared one in r²SCAN+rVV10, in which the Hf atom has already come out onto the surface, 3.2 Å from its site, and has 5 Cl and 1 O as neighbours. Some O and Cl have also changed sites. Around the vacancy, 1 of the surface's own O has changed site. That state's energy includes this, on which the methods can differ much. Its own record lists a doubt.", "r²SCAN+rVV10": 0.78, "HSE06-D3(BJ)": 1.51, "rev-vdW-DF2": 0.71, "ωB97M-V": 0.78}]}]}